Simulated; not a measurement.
{"formula": "Ag2SnTe2S", "space_group": "Cmc2_1", "property": "effective masses", "method": {"name": "r²SCAN+rVV10 without spin–orbit coupling or phonons, as the bare bands' conductivity masses, averaged over each edge's carriers at 300 K", "program": "The DFT code and BoltzTraP2 26.3.1"}, "notes": ["A carrier's mass is the harmonic mean over directions.", "The distance to the next band is the least at one k-point, among the states within 0.1 eV of the edge.", "Spin–orbit coupling on its heavy atoms can change the masses markedly.", "Coordinates of k are in the reciprocal axes of the conventional cell.", "The remaining notes are on the crystal's structure and ground state.", "r²SCAN+rVV10 puts Cu's and Ag's filled d levels too high, so such a compound's gap is typically 0.6 to 1.1 eV too narrow, and can close."], "caution": "Some of these results are doubtful; see the notes after them.", "values": {"electron_mass_mₑ": 0.085, "electron_masses_by_direction_mₑ": {"along c": 0.061, "along b": 0.083, "along a": 0.15}, "electron_density_of_states_mass_mₑ": 0.079, "effective_density_of_conduction_states_at_300_K_per_cm3": 5.6e+17, "conduction_bottom_at": "Γ", "distance_to_the_next_conduction_band_eV": 0.77, "hole_mass_mₑ": 1.1, "hole_masses_by_direction_mₑ": {"along a": 0.87, "along c": 1.1, "along b": 1.4}, "hole_density_of_states_mass_mₑ": 1.6, "effective_density_of_valence_states_at_300_K_per_cm3": 5.1e+19, "valence_top_at": "near k = (1, 0.2, 0)", "distance_to_the_next_valence_band_eV": 0.1}, "structure": {"cell": {"a": 13.343, "b": 7.507, "c": 7.085}, "sites": [["Ag", "8b", 0.1448, 0.1743, 0], ["Sn", "4a", 0, 0.3425, 0.4975], ["Te", "8b", 0.1694, 0.1762, 0.6142], ["S", "4a", 0, 0.3503, 0.1368]], "relaxed_in": "r²SCAN+rVV10", "starting_structure": "a calculated one from the Alexandria database"}, "ground_state": {"method": "r²SCAN+rVV10", "program": "dft", "energy_above_hull_meV_per_atom": 72, "magnetic_order": "none"}, "notes_on_the_results": {"notes": ["The gap of these bands, 0.17 eV, is well under HSE06's with spin–orbit coupling, 0.52, so a light band's mass is probably too light."], "on_the_method": {"known_error": "These bands' gap is far from HSE06's, which our tests don't cover, and a light band's mass can then be off by a factor of two or more."}}, "run_times": {"this_property": ["r²SCAN+rVV10 single point with band energies, 6 runs (12 atoms, 72 k-points): from 16 s (bands at 36 k-points) to 45 s (bands at 320 k-points) on 16 vCPUs (AMD EPYC), summing to 3.2 min.", "r²SCAN+rVV10 single point with band energies (12 atoms, 72 k-points, bands at 1 k-point): 21 s on 4 vCPUs (AMD EPYC).", "BoltzTraP2, band interpolation and Boltzmann transport (12 atoms, 4 bands, 521 irreducible k-points): 11 s on 4 vCPUs (AMD EPYC).", "Together these used 53 vCPU-minutes."]}}